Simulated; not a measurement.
{"formula": "SrPd2Si2", "space_group": "P4/nmm", "property": "optical response and colour of a metal", "method": {"name": "r²SCAN", "program": "dft", "known_error": "In our tests on 21 metals, its reflectance near 633 nm missed the measured one by 4 percentage points in the median, but by 19 to 28 in copper, TiN and AuAl₂, and in an earlier test by 38 in VN."}, "notes": ["The spectrum is that of independent particles, without local fields or spin–orbit coupling. The free electrons' damping isn't calculated, but taken as 0.1 eV. The transitions between bands are smeared by 0.1 eV, and their lifetimes, which would smooth peaks and dips, are left out.", "A reflectance is a flat surface's at normal incidence, and the colour is that of its mirror reflection in daylight. They and ε are means over polarisations. The film is free-standing and has that mean ε, and the sunlight is AM1.5G. The sphere is far smaller than the wavelength, and a value for a range is a mean over photon energy.", "The lowest plasmon is taken as the first energy at which ε₁ rises through zero with an ε₂ under 2, or under 5 if that zero is sharp. The strongest peak of energy loss can lie far higher. Over 8 eV ε₁ often grazes zero, so the plasmon can be many eV wide, and another zero could have counted. Its energy hasn't been tested against measurement."], "caution": "The crystal's structure or ground state is in some doubt; see the notes after the results.", "values": {"unscreened_plasma_energy_of_free_electrons_eV": 5.19, "least_unscreened_plasma_energy_over_polarisations_eV": 3.53, "polarisation_of_plasmon_and_onset": "across c", "lowest_plasmon_eV": 14.87, "interband_onset_eV": null, "reflectance_percent": {"450 nm": 54, "550 nm": 66, "633 nm": 73, "650 nm": 74}, "permittivity_at_633_nm": {"ε1": -12, "ε2": 10}, "interband_ε2": {"0.5 eV": 45, "0.75 eV": 56, "1 eV": 37, "1.25 eV": 26, "1.5 eV": 20, "2 eV": 9.2, "3 eV": 3.7, "5 eV": 5.8}, "plasmonic_quality_−ε1/ε2_at_633_nm": 1.2, "colour_CIELAB": {"L*": 85, "a*": 0, "b*": 12, "C*": 12}, "sunlight_absorbed_by_an_opaque_piece_percent": 31, "daylight_through_a_10_nm_film_percent": 43, "width_of_hyperbolic_range_eV": 0.0, "absorption_of_a_small_sphere_in_water_um2_per_um3": {"400 to 700 nm": 39, "700 to 1350 nm": 4.1}, "mean_interband_ε2_from_800_to_2500_nm": 37}, "structure": {"origin_choice": 2, "cell": {"a": 4.28, "c": 10.114}, "sites": [["Sr", "2c", 0.25, 0.25, 0.2542], ["Pd", "2a", 0.75, 0.25, 0], ["Pd", "2c", 0.25, 0.25, 0.6231], ["Si", "2b", 0.75, 0.25, 0.5], ["Si", "2c", 0.25, 0.25, 0.8774]], "relaxed_in": "r²SCAN", "starting_structure": "a calculated one from the Open Quantum Materials Database"}, "ground_state": {"method": "r²SCAN", "program": "dft", "energy_above_hull_meV_per_atom": 30, "magnetic_order": "none"}, "notes_on_the_results": {"notes": ["The free electrons' plasma energy is 5.19 eV (5.8 across c and 3.5 along c). The plasmon is given for light polarised across c, where the crystal conducts best. That polarisation's ε₁ first rises through zero at 3.20 eV, but with an ε₂ of 5.0 that is too damped to count as a plasmon. The lowest zero that is sharp, or has little loss, is the plasmon at 14.87 eV. By axis, the lowest plasmons are: none under 8 eV (a zero at 3.20 eV is too damped) across c and 3.22 eV (a zero at 0.46 eV is too damped) along c.", "Up to 8 eV, the mean ε₂ of the transitions between bands has a local peak of 6.4 at 5.4 eV. For light polarised across c, the ε₂ of the transitions between bands is already over 1 at 0.3 eV, the lowest energy that is looked at, so no onset is given. A clear window, in which it stays under 1 just above the plasmon, is looked for only where the plasmon lies under 5 eV.", "At 633 nm, depending on the polarisation, it reflects 74% across c and 71% along c, a contrast of 3 points.", "Between 0.5 and 5 eV, a small sphere of it in water absorbs with its most prominent peak at 2.92 eV, where its cross-section for each volume is 76 μm² per μm³ and ε is −2.6 + 3.0i. The sphere's plasmon needs ε₁ near −3.5 and a small ε₂.", "From 5.88 eV to 6.46 eV, ε₁ is negative for one polarisation and positive for another, and that is the widest of several such stretches. But to count as hyperbolic it has to be larger in size than ε₂ in both, and no such range is 0.05 eV wide. Within that stretch it comes nearest at 6.08 eV, where ε is 0.60 + 5.9i across c and −0.61 + 6.2i along c.", "The remaining notes are on the crystal's structure and ground state.", "The crystal lies 30 meV per atom above another structure of this formula, one from the Materials Project in space group I4/mmm."]}, "run_times": {"this_property": ["r²SCAN single point with independent-particle optics (10 atoms, 294 k-points, 147-point k-mesh for the optics, 143 bands, k·p interpolation between the k-points): 83 s on 4 vCPUs (AMD EPYC)."]}}